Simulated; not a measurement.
{"formula": "BiInSe2", "space_group": "C2/m", "property": "plasma frequency and Fermi velocity", "method": {"name": "r²SCAN+rVV10", "program": "The DFT code and BoltzTraP2 26.3.1", "known_error": "In our tests on 28 metals, its plasma frequencies missed the measured ones by 13% in the median and were mostly too high, most of all in the magnets Fe and FeSn, at 1.7 and 2.6 times the measured."}, "notes": ["BoltzTraP2 interpolated the bands from 1796 irreducible k-points. The sums over the Fermi surface are at 300 K, without spin–orbit coupling. The plasma frequency is Drude's, unscreened. All electrons are taken to have one mean free path λ, which isn't calculated. Correlations that make electrons heavier are left out."], "caution": "Some of these results are doubtful; see the notes after them.", "values": {"plasma_frequency_eV": 0.57, "rms_fermi_velocity_1e5_m_per_s": 3.83, "resistivity_times_mean_free_path_1e-16_ohm_m2": 701, "lowest_plasma_frequency_eV": 0.34, "highest_plasma_frequency_eV": 0.69, "resistivity_times_mean_free_path_along_best_axis_1e-16_ohm_m2": 468, "resistivity_times_mean_free_path_along_worst_axis_1e-16_ohm_m2": null}, "structure": {"cell": {"a": 17.454, "b": 4.116, "c": 6.714, "beta": 90.51}, "sites": [["Bi", "4i", 0.247, 0, 0.6695], ["In", "2a", 0, 0, 0], ["In", "2d", 0, 0.5, 0.5], ["Se", "4i", 0.0865, 0, 0.6612], ["Se", "4i", 0.4141, 0, 0.8302]], "relaxed_in": "r²SCAN+rVV10", "starting_structure": "a calculated one from the Alexandria database"}, "ground_state": {"method": "r²SCAN+rVV10", "program": "dft", "energy_above_hull_meV_per_atom": 42, "magnetic_order": "none"}, "notes_on_the_results": {"notes": ["The plasma frequency is 0.69 eV at 14° from the normal to the bc plane, 0.61 along b and 0.34 at 14° from c, with a root mean square of 0.57.", "The resistivity times λ is 468 × 10⁻¹⁶ Ω m² along b, 604 at 10° from the normal to the bc plane and 2100 at 10° from c, with a harmonic mean of 701. A product of over 999 isn't given as a value, since it is only rough, and the k-mesh's noise can make it far too low.", "In this method it has few carriers, whose number rests on a slight overlap of the bands, so these figures are only rough.", "The remaining notes are on the crystal's structure and ground state.", "Spin–orbit coupling takes the ground state's density of states at the Fermi level from 0.02 to 0.04 per eV per atom."]}, "run_times": {"this_property": ["r²SCAN+rVV10 single point with band energies, 7 runs (8 atoms, 135 k-points): from 10 s (bands at 104 k-points) to 47 s (bands at 1,796 k-points) on 16 vCPUs (AMD EPYC), summing to 2.1 min.", "BoltzTraP2, band interpolation and Boltzmann transport, 4 runs (8 atoms, 2 bands): from 3 s (104 irreducible k-points) to 15 s (1,796 irreducible k-points) on 4 vCPUs (AMD EPYC), summing to 24 s.", "Together these used 36 vCPU-minutes."]}}